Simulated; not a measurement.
{"fragment": "CHCHCHCH", "formula": "C4H4", "face": "TiN(100)", "about": "Part of a network of reactions for the thermal atomic layer deposition of TiN on itself. The slab was cut from the crystal at rev-vdW-DF2's lattice (a = 4.230 Å), and is 6.4 Å thick, with its lowest 50% of atoms held and N and Ti outermost. In rev-vdW-DF2 it had the lowest surface energy of 6 endings with the film's own formula, of 6 low-index faces that aren't polar, each in its smallest cell. In rev-vdW-DF2's tests of this slab with Cl, CO and an adatom, a finer k-mesh than the energies' moved an energy of adsorption by up to 0.03 eV (1.4%), a wider cell (where the site was the same) by 0.010 eV (0.5%), and more held layers by 0.12 eV (6.2%), where the percentages are of those energies' mean size. Its low work function can bring the program's warning of density in the vacuum, but 7.5 Å more vacuum moved the energies of NH₃, NH₂ and Br by under 0.001 eV (0.1% of their binding). Vibrations are taken on a rigid slab, so by the reduced mass the stretch of a bond to one of its N, other than H's, can be a quarter or more too low.", "method": "Plane-wave PAW DFT. rev-vdW-DF2 made the structures and vibrations, from starts that learned potentials proposed, and r²SCAN+rVV10, optB88-vdW and RPBE are single points on those structures. optB88-vdW is close kin to rev-vdW-DF2, so their agreement shows little, and RPBE has no dispersion, so it binds large fragments too weakly. A star marks what is adsorbed. Each fragment is alone in its cell on a clean face, where a film that grows is crowded and rough. Energies are electronic, with no zero-point energy unless they say so. The slab is Ti48N48, with its lowest 48 atoms held, in a cell of 1.07 nm² by 25 Å, with a dipole correction. Its k-mesh is 2×2 shifted for structures and 3×3 for energies, which are extrapolated from a Gaussian smearing of 0.2 eV. Each energy had a search for lower electronic states. rev-vdW-DF2's also tested for a magnet, and the other methods have spin only where it found one. Free molecules and solids were relaxed in rev-vdW-DF2 too, in cells and meshes of their own, and each method has one cutoff for them and the slab. Atoms count as bonded within 1.22 times the sum of their covalent radii plus 0.1 Å, and hollows of different stacking aren't told apart. Wavenumbers are with the slab held still, so by the reduced mass the stretch of a bond to one of its atoms is too low, by up to about half where that atom is much the lighter.", "search": "The learned potential PET-MAD relaxed 112 starts, which were made by docking it at random sites. It then tried 64 changes to the lowest. Another learned potential relaxed 144 more starts. DFT relaxed 2 of the proposed structures.", "known_errors": ["Against 9 binding energies of H, O and small molecules on Ru, Rh and Ir, derived from measurements, the mean absolute error was 0.33 eV (29% of the mean size) in rev-vdW-DF2, 0.49 (43%) in r²SCAN+rVV10, 0.33 (29%) in optB88-vdW and 0.29 (25%) in RPBE. In rev-vdW-DF2, all of them were too strong. RPBE's error is mostly that of NH₃ and two alkanes, which it binds too weakly or not at all. In rev-vdW-DF2, 7 differences between them of over 0.2 eV (0.61 on average) were 25% off, and 100% had the right sign. So rev-vdW-DF2 missed our pass mark (0.2 eV and 25%, with differences under 50% off and 85% right in sign). Trends between faces are barely tested. No measured case had a halogen, a precursor or a large ligand, or was on Mo or a compound.", "A random 75 early fragments were searched again, about three times as hard and from another seed. In rev-vdW-DF2 that found a state over 0.1 eV lower (3% of a mean formation energy) in 6 of them, by at most 0.8 eV. The larger ones among them had had about 50 to 65 starts on PET-MAD, where later ones have 112."], "first_starts_that_became_something_else_on_PET-MAD": {"cyclo[CHCHCHCH]*": 6}, "formation_energy_eV": {"reaction": "4 CH4(g) → CHCHCHCH* + 6 H2(g)", "rev-vdW-DF2": 5.72, "r²SCAN+rVV10": 6.02, "optB88-vdW": 5.45, "RPBE": 6.64, "range": "1.19 eV, 20% of their mean size (0.57 eV without RPBE)", "signs": "agree"}, "in_rev-vdW-DF2": {"bonded": "C to 1 Ti (×2)", "bonds_to_the_slab_Å": {"C1–Ti(s)": [2.12], "C7–Ti(s)": [2.12]}, "own_bonds_Å": {"C1–H2": 1.11, "C1–C3": 1.36, "C3–H4": 1.1, "C3–C5": 1.45, "C5–H6": 1.1, "C5–C7": 1.36, "C7–H8": 1.11}, "bader_charge_e": -1.02, "bader_charges_e": {"C1": -0.41, "H2": -0.04, "C3": -0.05, "H4": -0.01, "C5": -0.05, "H6": -0.01, "C7": -0.41, "H8": -0.04}, "work_function_eV": {"clean": 3.17, "with_it": 3.88}, "d_band_centre_of_the_bonded_atoms_when_clean_eV": 0.79, "largest_move_of_a_slab_atom_Å": 0.26, "wavenumbers_cm-1": "65 107 111 235 293 378 386 423 576 705 744 917 959 973 1156 1168 1307 1341 1476 1534 2887 2890 2947 2973", "poses_and_their_eV_above_it_on_the_structures_mesh": [["C to 1 Ti (×2)", 0.0], ["C to 2 Ti (×2)", 0.26]], "structure_Å": "C1 0.00 0.00 2.22; H2 0.88 -0.58 2.57; C3 -0.74 0.48 3.26; H4 -0.40 0.24 4.28; C5 -1.95 1.29 3.26; H6 -2.30 1.51 4.28; C7 -2.68 1.78 2.22; H8 -3.55 2.37 2.57; Ti(s) -0.10 0.08 0.11; Ti(s) -2.56 1.72 0.11"}, "run_times": ["a search for a fragment's poses with the learned potential PET-MAD (104 atoms): 574 s on 16 vCPUs (Intel Xeon).", "relaxations with a learned potential, and not DFT (104 atoms): 16 s on one shared H100.", "rev-vdW-DF2 relaxation of a slab, 3 runs (96 to 104 atoms): 72 to 499 s each on 16 vCPUs (AMD EPYC, Intel Xeon).", "rev-vdW-DF2 single point on a slab, with a search for lower electronic states, 3 runs (96 to 104 atoms): 53 to 1,017 s each on 16 vCPUs (AMD EPYC, Intel Xeon).", "r²SCAN+rVV10 single point on a slab, with a search for lower electronic states, 2 runs (96 to 104 atoms): 141 to 476 s each on 16 vCPUs (AMD EPYC, Intel Xeon).", "optB88-vdW single point on a slab, with a search for lower electronic states, 2 runs (96 to 104 atoms): 53 to 86 s each on 16 vCPUs (AMD EPYC).", "RPBE single point on a slab, with a search for lower electronic states, 2 runs (96 to 104 atoms): 36 to 125 s each on 16 vCPUs (AMD EPYC, Intel Xeon).", "rev-vdW-DF2 force constants of an adsorbate by finite differences in the DFT code, 2 runs (104 atoms): 456 to 746 s each on 16 vCPUs (AMD EPYC)."]}